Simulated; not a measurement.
{"series": "Guests making the same hops into vacancies of amorphous NbN, in which only the guest changes", "guest": "Bi", "host": "amorphous NbN", "what": "One Bi atom on a site of Nb, hopping into a vacancy of that site's element beside it. A real glass needn't diffuse by vacancies, which can close up, above all when it's warm.", "method": "Plane-wave PAW DFT in our DFT code, in neutral cells at the host's own lattice, with a Gaussian smearing of 0.1 eV and no vibrational terms. r²SCAN relaxed the atoms to about 0.025 eV/Å, and ran climbing-image elastic bands to 0.06, at the one k-point (¼, ¼, ¼) and without the program's default test that a top has only one unstable direction. Its energies are single points with a search for lower electronic states, on a shifted 2×2×2 mesh, with a smooth cutoff centred on 510 eV, and are extrapolated to no smearing. PBEsol and RPBE have the same structures, scaled to the host's volume in that functional, with no relaxation or search of their own, so a very low barrier can come out negative. They start from r²SCAN's state, or for a foreign guest from V to Ni afresh, with a moment on it.", "search": "The learned potential PET-MAD-S 1.6 tried 24 random vacancies, each with up to three of its nearest like atoms. 23 stayed open at both ends of a hop with a barrier, and each took its easiest such hop. r²SCAN ran 12 of them for the host's own atom, and these are among those that it confirmed. So they aren't a fair sample of all its sites, and probably favour that atom over a guest. A guest starts from that atom's band. The potential also relaxed three bowed paths for it, and r²SCAN ran the lowest that went another way, if that was about as low. Other neighbours' hops, and the vacancy's way back round the guest, weren't tried.", "definitions": "The substitution energy is that of exchanging a host atom for the guest, with both elements as reservoirs. It and the binding count from any lower state to which the host relaxed once its atom was put back (host_settled_by_eV). A vacancy's formation energy is against its own element too. The binding is positive where the guest makes the vacancy cheaper to form. The barrier is the path's top over its start. The activation over the host's own atom is the guest's barrier, less that atom's on the same hop and less the binding. An element's reference is its crystal, relaxed in each functional: rhombohedral Bi; body-centred cubic Nb. A rate is (kT/h) exp(−barrier/kT), with that prefactor assumed, for a guest that is already at the start. It ignores the hop back, and so is no rate of diffusion. Neighbours lie within 0.45 Å of the sum of the two covalent radii. Charges and volumes are Bader's, and are null where the program warned of unstable basins at or beside the guest, and for Be, whose charges proved erratic. Moments are Hirshfeld's, and in a host that is otherwise no magnet a small one on the cell alone may be an artefact. atoms_near lists those within 3.6 Å of the guest, by their x, y and z from it in Å. band is at the one k-point, and gives each image's distance of the guest from its start in Å, and its energy in eV. Of the other bands, an unfinished one was usually stopped as too high, so its top is no saddle, and one to no well ends under 0.05 eV below its top. band's_warnings are the program's own codes. estimated_change_at_a_relaxed_volume_eV comes from the pressures and the bulk modulus, and isn't included in any value.", "lab_check": "This sort of host hasn't been checked. In metallic glasses, changes between guests in the main method's mean activation over the host's own atom missed those in measured activation energies of diffusion by 105% of their size.", "known_errors": "Sites differ, and one guest's barriers in one host scatter by a median 60% of their mean. A missed path leaves a barrier too high. Twice as many bowed paths from another seed moved 48 barriers by a mean of 0.000 eV (0.0% of their mean size). Going from the one k-point to the mesh moved 1309 barriers of voids and vacancies by a mean of 0.05 eV (5% of their mean size), and a 3×3×3 mesh then moved 16 voids' barriers by a mean of 0.02 eV (1% of their mean size). VASP's r²SCAN, on the same structures, differed from 23 barriers by a mean of 0.005 eV (0.5% of their mean size). The test of a top's order left 13 voids' barriers unchanged, 12 of them in metallic glasses. Three more, in trial cells of nitrides, gave no comparison, as the repeat found a lower start. No larger cell was tried.", "the_host": {"cells": "3 periodic cells with no surface, chosen from four or five for a low energy and no strong Bragg peak, though so small a cell can be partly ordered or demixed. Learned potentials quenched them from the melt (NEP89, under 1 GPa, at about 100 K/ps; PET-MAD-S 1.6 at about 200 K/ps), with springs to keep hot anions from pairing. The learned PET-MAD-S 1.6 annealed each briefly and kept whichever of 500 or more local disturbances, swaps of unlike atoms among them, lowered it, and r²SCAN relaxed it to about zero stress. Such a glass can still settle further, and a deposited film can be more porous, less pure or crystalline.", "atoms_in_a_cell": {"N": 56, "Nb": 56}, "in_r²SCAN_without_spin": {"density_g_cm3": 7.47, "one_cell's_rough_bulk_modulus_GPa": 240, "states_at_the_Fermi_level_per_eV_and_atom": 0.36, "mean_Bader_charges_e": {"N": -1.64, "Nb": 1.64}}}, "over_the_hops": {"on_Nb_sites": {"substitution_energy_eV": {"count": 4, "mean": {"r²SCAN": 4.81, "PBEsol": 4.78, "RPBE": 4.53}, "r²SCAN's_range": [3.86, 5.38], "r²SCAN's_standard_error": 0.35, "methods'_agreement_beyond_0.05_eV": {"on_each_member's_sign": {"agree": 4, "disagree": 0}, "on_each_pair's_order": {"agree": 5, "disagree": 1}}}, "binding_to_the_vacancy_eV": {"count": 3, "mean": {"r²SCAN": 0.52, "PBEsol": 0.57, "RPBE": 0.44}, "r²SCAN's_range": [0.45, 0.61], "r²SCAN's_standard_error": 0.05, "methods'_agreement_beyond_0.05_eV": {"on_each_member's_sign": {"agree": 3, "disagree": 0}, "on_each_pair's_order": {"agree": 1, "disagree": 0, "too_close_to_tell": 2}}}, "barrier_eV": {"count": 3, "mean": {"r²SCAN": 0.72, "PBEsol": 0.73, "RPBE": 0.7}, "r²SCAN's_range": [0.35, 1.0], "r²SCAN's_standard_error": 0.19, "methods'_agreement_beyond_0.05_eV": {"on_each_member's_sign": {"agree": 3, "disagree": 0}, "on_each_pair's_order": {"agree": 2, "disagree": 0, "too_close_to_tell": 1}}}, "activation_over_the_host's_own_atom_eV": {"count": 3, "mean": {"r²SCAN": -1.53, "PBEsol": -1.69, "RPBE": -1.49}, "r²SCAN's_range": [-2.27, -0.43], "r²SCAN's_standard_error": 0.56, "methods'_agreement_beyond_0.05_eV": {"on_each_member's_sign": {"agree": 3, "disagree": 0}, "on_each_pair's_order": {"agree": 3, "disagree": 0}}}}}, "hops": [{"hop": 1, "cell": 1, "between_sites_of": "Nb", "doubts": ["Some of these results are doubtful; see the notes after them."], "barrier_eV": {"r²SCAN": 0.35, "PBEsol": 0.28, "RPBE": 0.32}, "end_over_start_eV": {"r²SCAN": 0.15, "PBEsol": 0.14, "RPBE": 0.2}, "substitution_energy_eV": {"r²SCAN": 5.31, "PBEsol": 5.09, "RPBE": 5.12}, "binding_to_the_vacancy_eV": {"r²SCAN": 0.61, "PBEsol": 0.62, "RPBE": 0.6}, "activation_over_the_host's_own_atom_eV": {"r²SCAN": -2.27, "PBEsol": -2.43, "RPBE": -2.36}, "barrier_of_the_host's_own_atom_eV": {"r²SCAN": 2.01, "PBEsol": 2.09, "RPBE": 2.08}, "vacancy's_formation_energy_with_no_guest_eV": {"r²SCAN": 2.14, "PBEsol": 2.45, "RPBE": 1.7}, "log10_of_the_hop's_rate_per_s": {"100 °C": {"r²SCAN": 8.2, "PBEsol": 9.1, "RPBE": 8.6, "spread": 0.9}, "400 °C": {"r²SCAN": 10.5, "PBEsol": 11.0, "RPBE": 10.7, "spread": 0.5}}, "in_r²SCAN": {"with_no_vacancy": {"distance_from_the_site_Å": 0.2, "neighbours": {"N": {"count": 5, "shortest_Å": 2.37, "mean_Å": 2.44}, "Nb": {"count": 11, "shortest_Å": 2.84, "mean_Å": 3.18}}, "charge_e": 0.82, "volume_Å³": 18.0, "moment_μB": 0.0}, "at_the_start": {"neighbours": {"N": {"count": 5, "shortest_Å": 2.24, "mean_Å": 2.44}, "Nb": {"count": 10, "shortest_Å": 3.11, "mean_Å": 3.24}}, "charge_e": 1.06, "volume_Å³": 19.5, "moment_μB": 0.0, "atoms_near": "N 0.84 1.08 1.77; N -0.68 2.18 -0.66; N 0.59 -2.25 -0.74; N -1.09 -0.38 -2.29; N -0.97 -1.08 2.12; Nb 0.98 -0.95 -2.80; Nb -0.43 -2.87 1.13; Nb -2.85 -0.87 0.99; Nb 0.78 1.99 -2.31; Nb -2.41 1.97 0.62; Nb -1.49 -2.40 -1.49; Nb 0.78 2.99 0.82; Nb -0.82 0.86 3.02; N 2.50 0.35 -2.22; N 2.27 2.49 -0.58; Nb 2.42 -2.52 0.16; N -3.43 0.44 -0.68; Nb -2.20 1.63 -2.23"}, "at_the_top": {"neighbours": {"N": {"count": 2, "shortest_Å": 2.15, "mean_Å": 2.28}, "Nb": {"count": 7, "shortest_Å": 2.91, "mean_Å": 3.21}}, "charge_e": 0.95, "volume_Å³": 20.9, "moment_μB": 0.0, "atoms_near": "N 0.09 1.26 1.74; N -0.25 -2.23 -0.87; N -1.73 -0.92 1.92; N -1.46 2.26 -0.71; Nb 1.66 -2.39 0.08; N 1.73 0.44 -2.31; N 1.51 2.55 -0.65; N -1.86 -0.30 -2.39; Nb 0.17 -0.85 -2.94; Nb -0.01 2.07 -2.35; Nb -1.19 -2.75 1.02; Nb -0.02 3.11 0.74; N 3.16 -0.99 -0.07; Nb -1.58 0.95 2.92; Nb -2.28 -2.22 -1.62"}, "moving_most_across_the_top": "the guest", "at_the_end": {"neighbours": {"N": {"count": 3, "shortest_Å": 2.17, "mean_Å": 2.4}, "Nb": {"count": 6, "shortest_Å": 2.82, "mean_Å": 3.17}}, "charge_e": 1.04, "volume_Å³": 20.0, "moment_μB": 0.0}, "jump_Å": 1.3, "neighbours_left_behind": 8, "other_atoms_that_moved_over_1_Å": [], "band": [[0.0, 0.0], [0.1, 0.01], [0.2, 0.08], [0.3, 0.15], [0.5, 0.25], [0.6, 0.33], [0.8, 0.36], [0.9, 0.33], [1.1, 0.25], [1.2, 0.19], [1.3, 0.17]], "other_bands'_tops_eV": ["0.36"], "moved_with_spin": false, "rise_in_the_cell's_pressure_from_start_to_top_GPa": -0.11, "estimated_change_at_a_relaxed_volume_eV": {"barrier": 0.0}}, "notes_on_the_results": {"doubts": ["At the end, the guest lies over 1 Å from its place in the hop of the host's own atom."]}}, {"hop": 2, "cell": 1, "between_sites_of": "Nb", "barrier_eV": {"r²SCAN": 0.82, "PBEsol": 0.97, "RPBE": 0.85}, "end_over_start_eV": {"r²SCAN": 0.43, "PBEsol": 0.49, "RPBE": 0.48}, "substitution_energy_eV": {"r²SCAN": 5.38, "PBEsol": 5.35, "RPBE": 5.03}, "binding_to_the_vacancy_eV": {"r²SCAN": 0.49, "PBEsol": 0.6, "RPBE": 0.38}, "activation_over_the_host's_own_atom_eV": {"r²SCAN": -0.43, "PBEsol": -0.54, "RPBE": -0.43}, "barrier_of_the_host's_own_atom_eV": {"r²SCAN": 0.76, "PBEsol": 0.9, "RPBE": 0.91}, "vacancy's_formation_energy_with_no_guest_eV": {"r²SCAN": 1.62, "PBEsol": 2.1, "RPBE": 1.29}, "log10_of_the_hop's_rate_per_s": {"100 °C": {"r²SCAN": 1.8, "PBEsol": -0.2, "RPBE": 1.4, "spread": 2.0}, "400 °C": {"r²SCAN": 7.0, "PBEsol": 5.9, "RPBE": 6.8, "spread": 1.1}}, "in_r²SCAN": {"with_no_vacancy": {"distance_from_the_site_Å": 0.1, "neighbours": {"N": {"count": 5, "shortest_Å": 2.24, "mean_Å": 2.49}, "Nb": {"count": 10, "shortest_Å": 2.87, "mean_Å": 3.1}}, "charge_e": 0.55, "volume_Å³": 19.0, "moment_μB": 0.0}, "at_the_start": {"neighbours": {"N": {"count": 3, "shortest_Å": 2.22, "mean_Å": 2.33}, "Nb": {"count": 8, "shortest_Å": 2.98, "mean_Å": 3.17}}, "charge_e": 0.96, "volume_Å³": 19.4, "moment_μB": 0.0, "atoms_near": "N -1.64 -0.68 1.33; N -1.23 -0.84 -1.66; N 1.38 2.09 -0.35; N 2.51 -0.08 1.02; N 1.96 -0.39 -1.83; N -1.15 2.35 1.00; Nb 0.89 1.56 -2.38; Nb -0.95 1.03 2.72; Nb 2.37 -1.93 -0.10; Nb 1.86 1.88 1.77; Nb 1.56 -0.98 2.65; Nb -2.56 -1.92 -0.45; Nb 0.18 -2.35 -2.24; N 0.84 -2.73 1.66; Nb 3.21 0.96 -0.66"}, "at_the_top": {"neighbours": {"N": {"count": 4, "shortest_Å": 2.24, "mean_Å": 2.32}, "Nb": {"count": 8, "shortest_Å": 2.99, "mean_Å": 3.28}}, "charge_e": 1.32, "volume_Å³": 18.8, "moment_μB": 0.0, "atoms_near": "N -0.63 -1.49 1.56; N -0.42 1.61 1.56; N -0.14 -1.79 -1.42; N 2.20 1.14 -0.19; N 0.25 2.02 -2.11; N -2.75 -1.08 -0.08; Nb 0.04 0.07 2.99; Nb 2.00 0.38 -2.22; Nb 0.81 2.90 -0.30; Nb -1.52 -2.81 -0.19; N -2.62 1.93 -0.29; Nb -2.50 1.68 1.71; N 2.79 -1.48 -1.48; Nb 2.74 0.92 1.95; Nb -2.64 -1.19 2.01; Nb -0.87 -1.28 -3.19"}, "moving_most_across_the_top": "the guest", "at_the_end": {"neighbours": {"N": {"count": 5, "shortest_Å": 2.28, "mean_Å": 2.38}, "Nb": {"count": 9, "shortest_Å": 3.08, "mean_Å": 3.23}}, "charge_e": 1.52, "volume_Å³": 16.5, "moment_μB": 0.0}, "jump_Å": 2.04, "neighbours_left_behind": 6, "other_atoms_that_moved_over_1_Å": [], "band": [[0.0, 0.0], [0.0, 0.03], [0.2, 0.12], [0.5, 0.26], [0.8, 0.46], [1.0, 0.66], [1.3, 0.78], [1.6, 0.69], [1.9, 0.48], [2.0, 0.42]], "moved_with_spin": false, "rise_in_the_cell's_pressure_from_start_to_top_GPa": 0.1, "estimated_change_at_a_relaxed_volume_eV": {"barrier": 0.0}}}, {"hop": 3, "cell": 2, "between_sites_of": "Nb", "barrier_eV": {"r²SCAN": 1.0, "PBEsol": 0.94, "RPBE": 0.93}, "end_over_start_eV": {"r²SCAN": 0.64, "PBEsol": 0.53, "RPBE": 0.63}, "substitution_energy_eV": {"r²SCAN": 4.71, "PBEsol": 4.57, "RPBE": 4.21}, "binding_to_the_vacancy_eV": {"r²SCAN": 0.45, "PBEsol": 0.47, "RPBE": 0.34}, "activation_over_the_host's_own_atom_eV": {"r²SCAN": -1.88, "PBEsol": -2.12, "RPBE": -1.68}, "barrier_of_the_host's_own_atom_eV": {"r²SCAN": 2.43, "PBEsol": 2.58, "RPBE": 2.27}, "vacancy's_formation_energy_with_no_guest_eV": {"r²SCAN": 0.37, "PBEsol": 0.47, "RPBE": -0.12}, "log10_of_the_hop's_rate_per_s": {"100 °C": {"r²SCAN": -0.6, "PBEsol": 0.3, "RPBE": 0.3, "spread": 0.9}, "400 °C": {"r²SCAN": 5.7, "PBEsol": 6.1, "RPBE": 6.2, "spread": 0.5}}, "in_r²SCAN": {"with_no_vacancy": {"distance_from_the_site_Å": 0.5, "neighbours": {"N": {"count": 3, "shortest_Å": 2.34, "mean_Å": 2.39}, "Nb": {"count": 7, "shortest_Å": 2.85, "mean_Å": 3.15}}, "charge_e": 0.74, "volume_Å³": 20.2, "moment_μB": 0.0}, "at_the_start": {"neighbours": {"N": {"count": 4, "shortest_Å": 2.28, "mean_Å": 2.43}, "Nb": {"count": 8, "shortest_Å": 3.08, "mean_Å": 3.29}}, "charge_e": 1.08, "volume_Å³": 20.7, "moment_μB": 0.0, "atoms_near": "N 1.75 1.27 -0.73; N -2.05 -1.16 -0.66; N -1.62 1.04 1.57; N 0.66 -2.40 -0.13; N 1.64 0.13 2.24; Nb 0.82 1.03 -2.79; N -1.02 -1.95 2.21; Nb -1.92 0.07 -2.45; Nb -0.83 -2.67 -1.40; Nb -3.24 0.60 0.11; Nb 2.56 1.74 1.20; N -2.34 1.87 -1.50; Nb 0.12 1.56 3.05; Nb 2.58 -1.71 1.52; Nb 3.35 -0.09 -1.00"}, "at_the_top": {"neighbours": {"N": {"count": 2, "shortest_Å": 2.22, "mean_Å": 2.28}, "Nb": {"count": 5, "shortest_Å": 2.95, "mean_Å": 3.11}}, "charge_e": 0.99, "volume_Å³": 22.0, "moment_μB": 0.0, "atoms_near": "N 2.10 0.15 -0.69; N -1.49 -0.03 1.80; N -2.16 0.87 -1.34; N -1.73 -2.12 -0.45; Nb 1.11 -0.02 -2.73; Nb -1.70 -0.95 -2.28; N 1.76 -0.96 2.33; Nb -3.09 -0.49 0.26; Nb 2.81 0.60 1.37; N 0.89 2.17 -2.25; Nb 0.32 0.50 3.22; N 1.45 2.09 2.16; N 1.04 -3.29 0.16; N -1.42 2.98 1.13"}, "moving_most_across_the_top": "the guest", "at_the_end": {"neighbours": {"N": {"count": 3, "shortest_Å": 2.25, "mean_Å": 2.38}, "Nb": {"count": 8, "shortest_Å": 2.97, "mean_Å": 3.26}}, "charge_e": 1.11, "volume_Å³": 20.8, "moment_μB": 0.0}, "jump_Å": 1.81, "neighbours_left_behind": 5, "other_atoms_that_moved_over_1_Å": [], "band": [[0.0, 0.0], [0.1, 0.03], [0.2, 0.11], [0.5, 0.41], [0.8, 0.84], [1.1, 1.01], [1.3, 0.89], [1.6, 0.67], [1.8, 0.62]], "moved_with_spin": false, "rise_in_the_cell's_pressure_from_start_to_top_GPa": -0.07, "estimated_change_at_a_relaxed_volume_eV": {"barrier": 0.0}}}, {"hop": 4, "cell": 3, "between_sites_of": "Nb", "no_barrier": "From both sites the guest relaxed to within 1 Å of one place, so it makes no hop between them.", "no_binding": "The guest's places with and without the vacancy are 2.1 Å apart, so the difference between two sites would count as binding.", "doubts": ["At the start, the guest lies over 1 Å from its place in the hop of the host's own atom."], "substitution_energy_eV": {"r²SCAN": 3.86, "PBEsol": 4.13, "RPBE": 3.75}, "barrier_of_the_host's_own_atom_eV": {"r²SCAN": 0.47, "PBEsol": 0.57, "RPBE": 0.51}, "vacancy's_formation_energy_with_no_guest_eV": {"r²SCAN": 1.53, "PBEsol": 1.88, "RPBE": 1.11}, "in_r²SCAN": {"with_no_vacancy": {"distance_from_the_site_Å": 0.8, "neighbours": {"N": {"count": 1, "shortest_Å": 2.31, "mean_Å": 2.31}, "Nb": {"count": 7, "shortest_Å": 2.76, "mean_Å": 3.06}}, "charge_e": 0.13, "volume_Å³": 23.5, "moment_μB": 0.0}, "at_the_start": {"neighbours": {"N": {"count": 3, "shortest_Å": 2.35, "mean_Å": 2.49}, "Nb": {"count": 6, "shortest_Å": 2.93, "mean_Å": 3.12}}, "charge_e": 0.26, "volume_Å³": 25.0, "moment_μB": 0.0, "atoms_near": "N -0.07 -1.19 -2.03; N 0.61 2.07 1.19; N -0.18 -2.04 1.66; Nb -0.56 2.85 -0.35; Nb 2.49 1.41 0.63; Nb 0.54 1.23 -2.63; N -1.93 0.70 2.18; Nb -0.57 -0.62 2.96; Nb -2.69 0.74 -1.74; N 2.51 -2.24 0.04; Nb 1.23 -2.78 -1.78; N -1.43 2.29 -2.28; Nb -1.84 -2.17 -2.16"}}}], "run_times": ["r²SCAN relaxations and elastic bands in our DFT code, for a hop into a vacancy, 3 runs (111 atoms): 34 to 56 s each on one H200.", "searches for lower electronic states, and single points in r²SCAN, PBEsol and RPBE, in our DFT code, 7 runs (111 to 112 atoms): 28 to 86 s each on one H200.", "a search for paths on the learned potential PET-MAD-S 1.6, 4 runs (111 atoms): 101 to 765 s each on 4 vCPUs (AMD EPYC, Intel Xeon).", "r²SCAN relaxations and elastic bands in our DFT code, for a hop into a vacancy, 5 runs (111 atoms): 19 to 36 s each on one H100.", "searches for lower electronic states, and single points in r²SCAN, PBEsol and RPBE, in our DFT code, 8 runs (111 to 112 atoms): 31 to 83 s each on one H100.", "r²SCAN relaxations in our DFT code, of a guest on the host's site, 4 runs (112 atoms): 160 to 197 s each on 8 vCPUs (AMD EPYC 9755).", "r²SCAN relaxation of an element's crystal in our DFT code, 2 runs (1 to 2 atoms): 9 to 18 s each on 8 vCPUs (AMD EPYC).", "PBEsol relaxation of an element's crystal in our DFT code, 2 runs (1 to 2 atoms): 7 to 12 s each on 8 vCPUs (AMD EPYC).", "RPBE relaxation of an element's crystal in our DFT code, 2 runs (1 to 2 atoms): 6 to 13 s each on 8 vCPUs (AMD EPYC)."]}